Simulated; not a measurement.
{"formula": "PtAlTaO6", "space_group": "P4_2nm", "property": "Seebeck coefficient against doping and temperature", "of": {"carriers": "holes"}, "method": {"name": "Boltzmann equation at a constant relaxation time, on r²SCAN's bands with spin–orbit coupling", "program": "The DFT code and BoltzTraP2 26.3.1", "known_error": "In our only tests with gaps over 1 eV in r²SCAN, on three oxides and TiCoSb, whose gaps reach 2.2 eV, it fell short of all 14 measured coefficients, typically by a third. Our checks add no k-points between the lines that a note describes, so a value can occasionally be off by several times what they show, above all where many bands cross near an edge, as in a supercell."}, "notes": ["Each mass is that of one parabolic band with as many holes and the same conductivity or Seebeck coefficient.", "The values without an axis are for grains of all orientations side by side.", "While one sign of carrier conducts, the coefficient depends on how the relaxation time changes with energy, and not on its length. The second set of values has scattering in proportion to the density of states, which in doped crystals missed measurements by more, nearly always falling short, and sometimes had the wrong sign.", "Doping only moves the Fermi level in the static crystal's bands, which is crude at 10²¹ per cm³. Phonon drag and polarons are left out, and whether the crystal can be so doped or so heated isn't calculated.", "The remaining notes are on the crystal's structure and ground state.", "In our tests on compounds of Rh, Ir, Pd, Pt or Au with oxygen or a halogen, the gap in r²SCAN was typically 30 to 50% narrower than HSE06's, which may itself be too wide."], "caution": "Some of these results are doubtful; see the notes after them.", "structure": {"cell": {"a": 4.58, "c": 9.005}, "sites": [["Pt", "2a", 0, 0, 0], ["Al", "2a", 0, 0, 0.334], ["Ta", "2a", 0, 0, 0.6698], ["O", "4c", 0.1902, 0.1902, 0.4968], ["O", "4c", 0.1906, 0.1906, 0.1745], ["O", "4c", 0.2064, 0.2064, 0.8287]], "relaxed_in": "r²SCAN", "starting_structure": "a calculated one from the Alexandria database"}, "values": {"net_doping_per_cm3": [1e+18, 1e+19, 1e+20, 1e+21], "seebeck_coefficient_microvolt_per_K": {"300 K": [756, 558, 359, 157], "600 K": [804, 605, 407, 207], "900 K": [818, 629, 430, 230]}, "seebeck_coefficient_with_scattering_by_density_of_states_microvolt_per_K": {"300 K": [749, 550, 351, 143], "600 K": [783, 585, 386, 183], "900 K": [638, 610, 413, 213]}, "seebeck_coefficient_by_axis_microvolt_per_K": {"a": {"300 K": [755, 556, 357, 155], "600 K": [800, 601, 403, 202], "900 K": [814, 624, 426, 225]}, "c": {"300 K": [null, null, 396, 202], "600 K": [861, 662, 464, 264], "900 K": [855, 680, 481, 280]}}, "conductivity_over_relaxation_time_1e18_per_ohm_m_s": {"300 K": [0.0065, 0.065, 0.66, 6.7], "600 K": [0.006, 0.06, 0.59, 5.8], "900 K": [0.005, 0.05, 0.49, 4.7]}, "conductivity_over_relaxation_time_by_axis_1e18_per_ohm_m_s": {"a": {"300 K": [0.0094, 0.094, 0.94, 9.6], "600 K": [0.0084, 0.084, 0.83, 8.0], "900 K": [0.0069, 0.068, 0.68, 6.5]}, "c": {"300 K": [null, null, 0.085, 0.96], "600 K": [0.0011, 0.011, 0.12, 1.2], "900 K": [0.0013, 0.012, 0.12, 1.3]}}, "undoped_seebeck_coefficient_microvolt_per_K": {"900 K": -680}, "undoped_seebeck_coefficient_with_scattering_by_density_of_states_microvolt_per_K": {"900 K": -830}, "undoped_seebeck_coefficient_by_axis_microvolt_per_K": {"a": {"900 K": -655}, "c": {"900 K": -795}}, "undoped_conductivity_over_relaxation_time_1e18_per_ohm_m_s": {"900 K": 0.001}, "undoped_conductivity_over_relaxation_time_by_axis_1e18_per_ohm_m_s": {"a": {"900 K": 0.0012}, "c": {"900 K": 0.00054}}, "undoped_carriers_of_each_sign_per_cm3": {"900 K": 2.7e+16}, "fermi_level_below_the_valence_band_top_eV": {"300 K": [-0.17, -0.12, -0.05, 0.02], "600 K": [-0.39, -0.27, -0.15, -0.02], "900 K": [-0.62, -0.44, -0.26, -0.07]}, "conductivity_mass_in_electron_masses": {"300 K": [4.3, 4.3, 4.3, 4.2], "600 K": [4.7, 4.7, 4.7, 4.9], "900 K": [5.7, 5.7, 5.7, 5.9]}, "seebeck_mass_in_electron_masses": {"300 K": [7.7, 7.6, 7.5, 6.5], "600 K": [5.5, 5.5, 5.5, 5.1], "900 K": [4.4, 4.4, 4.4, 4.1]}, "highest_power_factor_over_relaxation_time_1e10_W_per_m_K2_s": {"300 K": 17, "600 K": 25, "900 K": 25}, "doping_at_that_power_factor_per_cm3": {"300 K": 8e+20, "600 K": 1e+21, "900 K": 1e+21}, "seebeck_coefficient_at_that_power_factor_microvolt_per_K": {"300 K": 174, "600 K": 207, "900 K": 230}, "gap_of_these_bands_eV": 1.54}, "ground_state": {"method": "r²SCAN", "program": "dft", "energy_above_hull_meV_per_atom": 28, "magnetic_order": "none"}, "notes_on_the_results": {"notes": ["The bands have a gap of 1.54 eV, against a gap of 1.48 eV without spin–orbit coupling.", "Within 0.3 eV of their top, the valence bands have maxima at M (one valley, shared by 2 bands), at a point near k = (0.08, 0.08, 0.5) (4 valleys, in one spin–orbit branch, 0.11 eV lower) and at Z (one valley, shared by 3 bands of one spin, 0.14 eV lower). Here k is in the reciprocal axes of the conventional cell. Valleys with a barrier of under 15 meV between them count as one. Where the coupling parts the spins, a valley that is named for a point may lie beside it. Where two bands cross, the interpolation can make the crossing look like a valley.", "The sums count the calculated bands' states within 1.2 eV of the band edges, with BoltzTraP2's limit on the Fermi function's argument (fd._FD_XMAX) set to 60. For the second set, our script finds the mean squared velocity at each energy in bins of 0.005 meV, on up to eight randomly shifted k-meshes.", "BoltzTraP2 interpolated the bands from 329 k-points that symmetry leaves distinct, and misses further points near the edges by about 3 meV. The crystal's lattice planes lie up to 9.0 Å apart, so each k-point near a band edge was put on a line of 12 across the zone, at right angles to those planes. As a check, the sums were repeated with lines of half as many, and with a Fourier series that is smoother from one line to the next, each time with other random shifts. That changes the given tables of Seebeck coefficients and conductivities by 5% or less, with a coefficient's size taken as at least 86 μV/K and at most 500. Any that it changes by over 5%, or doesn't give, is null, as is an axis's coefficient wherever its conductivity is. So is any mass or power factor that rests on one, or itself changes by over 10%, or whose best doping isn't settled.", "At 900 K and light doping, the undoped crystal's own electrons and holes shrink the second set's values. Those values then hang on the gap.", "The undoped values hang on the gap, and the coefficient above all on the assumption that electrons and holes have the same relaxation time. At 900 K they hold only for a perfect crystal, since a real one's defects can outnumber so few carriers. At 300 and 600 K so few carriers cross the gap that they aren't given.", "The highest power factor is sought among the dopings of 10¹⁷ to 10²¹ per cm³ that give the coefficient the carriers' own sign, and leave the Fermi level within 0.5 eV of the gap. At 600 and 900 K it is still rising at one of those limits."]}, "run_times": {"this_property": ["r²SCAN+SOC single point with band energies, 3 runs (18 atoms, 75 k-points): from 17 s (bands at 30 k-points) to 63 s (bands at 114 k-points) on 16 vCPUs, summing to 98 s.", "r²SCAN+SOC single point with band energies (18 atoms, 75 k-points, bands at 196 k-points): 4.0 min on 16 vCPUs (Intel Xeon).", "BoltzTraP2, band interpolation and Boltzmann transport, 3 runs (18 atoms, 20 bands): from 18 s (329 irreducible k-points) to 24 s (212 irreducible k-points) on 4 vCPUs (AMD EPYC), summing to 64 s.", "BoltzTraP2, band interpolation and search for valleys (18 atoms, 20 bands, 139 irreducible k-points): 3 s on 4 vCPUs (AMD EPYC).", "Together these used 95 vCPU-minutes."]}}